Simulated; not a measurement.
{"material": "Fm-3m Co₂FeSi(110) on Pm-3m ScAl₃(110)", "family": "joints between two conductors", "design": {"substrate": "ScAl3", "film": "Co2FeSi", "fit": 1}, "method": "One abrupt interface between two stoichiometric slabs in vacuum, at 0 K, with the film strained to the substrate. Indices are on the axes of each space group's standard setting. Each crystal was relaxed beforehand in r²SCAN+rVV10 in VASP. The learned potential PET-MAD ranked its faces and endings, and with D3 chose the arrangement, and but for magnetic metals and some other magnets set the film's thinning and inner displacements and each slab's far face, which DFT holds as they are. r²SCAN+rVV10 in our DFT code (PAW, 480 eV, dipole correction) relaxed up to 6 Å on each side of the interface, and the same atoms of each slab alone, for up to three pairs of endings. The values are those of the pair with the highest work of separation less the cost of its two cuts, which is the potential's less what the bare slabs gain in DFT.", "check_against_measurements": {"summary": "The works were compared with published values for 30 pairs. The 6 pairs of solid elements, whose values rest on estimated surface energies, were 0.27 J/m² off (root mean square), but the 24 of a metal on a carbide, nitride or boride, mostly measured as liquid drops and then raised by 28% (the median by which the solid metals' calculated surface energies exceed their liquids' measured surface tensions), were 1.3 J/m² too high on average, and their differences hardly beat predicting none (1.15 against 1.26 J/m²). The work functions of 41 faces, nearly all of elements, were 0.31 eV off, and 0.11 eV too low on average. Works between other compounds, and the distance, are unchecked. About a fifth of the library was added after this comparison: most of its magnets, ordered alloys and semimetals, every crystal of over 24 atoms, and those with Pr, Nd or a noble gas.", "properties": {"work of separation": {"bar": "missed, with an error in a change of 1.18 J/m², against a bar of 0.45 and 1.44 for predicting no change", "least_change_taken_as_resolved": "1.45 J/m²"}, "contact potential": {"bar": "missed, with an error in a change of 0.41 eV, against a bar of 0.30 and 0.82 for predicting no change", "least_change_taken_as_resolved": "0.45 eV"}}}, "warnings": ["r²SCAN often makes a magnetic metal's moments too large, as it may Co₂FeSi's.", "Nothing tests how far the two crystals would react in time, or whether this interface could be grown. Other faces, endings or oxygen contents can give very different values."], "substrate": {"formula": "ScAl3", "space_group": "Pm-3m", "lattice_lengths_A": [4.079, 4.079, 4.079], "face": "(110)", "cells_in_the_ending": 1, "outer_planes_before_relaxing": "Al₂, ScAl at 1.4 Å, Al₂ at 2.9 Å", "on_the_relaxed_bare_face": "each element's outermost atom lies at a depth of 0.0 Å for Al and 1.4 Å for Sc", "bare_work_function_eV": 4.1}, "film": {"formula": "Co2FeSi", "space_group": "Fm-3m", "lattice_lengths_A": [5.587, 5.587, 5.587], "face": "(110)", "cells_in_the_ending": 1, "outer_planes_before_relaxing": "Co₂FeSi, Co₂FeSi at 2.0 Å", "on_the_relaxed_bare_face": "each element's outermost atom lies at a depth of 0.0 Å for Fe, 0.0 Å for Si and 0.1 Å for Co", "note": "The lattice lengths are the unstrained crystal's, and the bare levels the strained film's.", "bare_work_function_eV": 4.81}, "fit": "1 cell of Co₂FeSi(110) on 1 of ScAl₃(110), with [1-10] along [001], in 23.5 Å² and 40 atoms; the film is strained by +3.3% and +3.3% in the plane and −3.6% along its normal", "values": {"work_of_separation_J_per_m2": 3.47, "shortest_distance_across_A": 2.39, "contact_potential_eV": 0.72}, "standard_errors": {"work_of_separation_J_per_m2": 0.1, "contact_potential_eV": 0.25, "shortest_distance_across_A": 0.06}, "definitions": {"work_of_separation_J_per_m2": "The energy to part the interface into two relaxed slabs, with the film still strained.", "shortest_distance_across_A": "The shortest distance between an atom of the substrate and one of the film.", "contact_potential_eV": "The film's work function less the substrate's, on the bare faces that join.", "standard_errors": "Rough allowances for tied endings, a field in a slab, charge in r²SCAN's bands or a semimetal's gap on the k-mesh. They aren't statistical, and leave out the method's own error."}, "search": ["the learned potential PET-MAD, with D3's dispersion, relaxed 32 placings of 2 pairs of endings, and has a work of separation of 3.40 J/m² for this one", "ScAl₃ ends, before relaxing and in one cell of its face, in Al₂, ScAl at 1.4 Å, Al₂ at 2.9 Å", "Co₂FeSi ends, before relaxing and in one cell of its face, in Co₂FeSi, Co₂FeSi at 2.0 Å", "the potential has no spin, and was given Ni in place of Co and Cr in place of Fe", "in the search, magnetic Co₂FeSi kept its bulk's structure throughout"], "other_endings": ["in the same DFT with ScAl₃ ending in ScAl, Al₂ at 1.4 Å, ScAl at 2.9 Å, which ranks 0.21 J/m² behind: contact potential +1.22 eV and work of separation 3.26 J/m², with a bare work function of 3.59 eV for ScAl₃ and Co–Al nearest across (its joined cell's furthest atom, of Fe, moved 0.22 Å)", "another pair of endings ties with the first, in this ranking or in the potential's alone, so its values could have come first"], "bonding": "shortest distance across 2.39 Å (Co–Al, the film's atom first); contacts within 1.17 times their covalent radii and 0.7 Å of both atoms' shortest: Co–Al 17.0 per nm² at 2.39–2.41 Å, Fe–Al 8.5 per nm² at 2.67 Å, Fe–Sc 4.2 per nm² at 3.33 Å", "magnetism": ["bulk Co₂FeSi is ferromagnetic, with 1.5 µB on Co and 3.1 µB on Fe and 6.0 µB for each formula unit, which came lowest from 10 collinear starts in VASP's r²SCAN before it was relaxed, by 186 meV for each magnetic atom; longer and non-collinear orders weren't tried, and the real crystal's may differ", "in our DFT code's spheres, which differ from VASP's, its magnetic atoms nearest the interface have 1.3 to 1.4 µB on Co and 3.2 µB on Fe, against 1.6 µB on Co and 3.2 µB on Fe at the bare face; inside the slab they have 1.5 µB on Co and 3.1 µB on Fe", "with spins started as in the bulk, the joined cell has 35.2 µB, and its parts 35.3"], "moments_of_the_structures_atoms_bohr_magnetons": [0.0, -0.01, 0.0, 0.0, -0.01, -0.0, 0.01, 0.0, -0.03, -0.0, 0.01, -0.0, 0.05, 0.0, -0.01, -0.0, 1.62, 1.63, 3.15, -0.04, 1.5, 1.5, 3.04, -0.02, 1.49, 1.49, 3.08, -0.02, 1.5, 1.52, 3.1, -0.01, 1.52, 1.51, 3.06, -0.01, 1.37, 1.29, 3.15, -0.0], "structure": {"cell_A": [[4.079, 0.0, 0.0], [0.0, 5.769, 0.0], [0.0, 0.0, 34.56]], "symbols": "Sc Al Al Al Sc Al Al Al Sc Al Al Al Sc Al Al Al Co Co Fe Si Co Co Fe Si Co Co Fe Si Co Co Fe Si Co Co Fe Si Co Co Fe Si", "substrate_atoms": 16, "positions_from_the_learned_potential_A": [[4.08, 0.01, 6.62], [0.0, 2.89, 6.65], [2.04, 1.46, 8.02], [2.04, 4.32, 8.02], [4.08, 2.89, 9.58], [4.08, 0.0, 9.51], [2.04, 4.34, 10.96], [2.04, 1.44, 10.96], [4.08, 5.76, 12.41], [4.08, 2.88, 12.43], [2.04, 1.44, 13.85], [2.04, 4.35, 13.86], [4.08, 2.9, 15.3], [4.08, 0.01, 15.43], [2.04, 4.39, 16.59], [2.04, 1.41, 16.56], [0.0, 0.05, 27.94], [0.0, 2.93, 27.94], [2.04, 1.49, 27.94], [2.04, 4.37, 27.94], [2.04, 2.93, 26.04], [2.04, 0.05, 26.04], [0.0, 4.37, 26.04], [0.0, 1.49, 26.04], [0.0, 0.05, 24.14], [0.0, 2.93, 24.14], [2.04, 1.49, 24.14], [2.04, 4.37, 24.14], [2.04, 2.93, 22.23], [2.04, 0.05, 22.23], [0.0, 4.37, 22.23], [0.0, 1.49, 22.23], [0.0, 0.05, 20.33], [0.0, 2.93, 20.33], [2.04, 1.49, 20.33], [2.04, 4.37, 20.33], [2.04, 2.93, 18.42], [2.04, 0.05, 18.42], [0.0, 4.37, 18.42], [0.0, 1.49, 18.42]], "relaxed_positions_A": [[4.08, 0.01, 6.62], [0.0, 2.89, 6.65], [2.04, 1.46, 8.02], [2.04, 4.32, 8.02], [4.08, 2.89, 9.58], [4.08, 0.0, 9.51], [2.04, 4.34, 10.96], [2.04, 1.44, 10.96], [4.08, 5.77, 12.41], [4.08, 2.88, 12.47], [2.04, 1.44, 13.88], [2.04, 4.35, 13.89], [4.08, 2.9, 15.38], [4.08, 0.02, 15.35], [2.04, 4.44, 16.63], [2.04, 1.36, 16.62], [0.0, 0.05, 28.08], [0.0, 2.93, 28.08], [2.04, 1.49, 28.08], [2.04, 4.37, 28.08], [2.04, 2.93, 26.18], [2.04, 0.05, 26.18], [0.0, 4.37, 26.18], [0.0, 1.49, 26.18], [0.0, 0.05, 24.28], [0.0, 2.93, 24.28], [2.04, 1.49, 24.28], [2.04, 4.37, 24.28], [2.04, 2.95, 22.36], [2.04, 0.03, 22.35], [0.0, 4.37, 22.33], [0.0, 1.49, 22.34], [0.0, 0.04, 20.41], [0.0, 2.93, 20.39], [2.04, 1.51, 20.44], [2.04, 4.34, 20.41], [2.04, 2.91, 18.48], [2.04, 0.04, 18.61], [0.0, 4.42, 18.35], [0.0, 1.48, 18.49]], "largest_force_eV_per_A": 0.02}, "run_times": ["structure search with the learned potential PET-MAD and D3 (40 atoms): 93 s on 16 vCPUs (AMD EPYC).", "r²SCAN+rVV10 relaxation of a slab in our DFT code, 5 runs (16 to 40 atoms): 16 to 535 s each on 16 vCPUs (AMD EPYC, Intel Xeon).", "r²SCAN+rVV10 single point of a slab in our DFT code, 5 runs (16 to 40 atoms): 10 to 765 s each on 16 vCPUs (AMD EPYC, Intel Xeon)."]}